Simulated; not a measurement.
{"formula": "Rb2NpPu2S6", "space_group": "C2/m", "property": "magnetic ordering temperature, exchange couplings and magnons", "method": {"name": "r²SCAN linear response, with a classical Monte Carlo", "program": "The DFT code and UppASD 6.0.2", "known_error": "Our tests had too few crystals with such spins to give its error."}, "notes": ["Because of the f moments of Np and Pu, none of the figures below is given as a value.", "The spins are turned slightly, with all the electrons free to relax, and the energy is mapped on E = −Σ J e·e over pairs of unit vectors, so a positive J favours parallel spins.", "The response is on a k-mesh of 50 points, with 232 empty bands and a smearing of 0.05 eV.", "The Curie–Weiss temperature is much rougher than an ordering temperature, and can have the wrong sign where couplings compete.", "The remaining notes are on the crystal's structure and ground state.", "A partly filled 5f shell has several states in r²SCAN, and a calculation can end in one that is up to 0.1 eV per atom above the lowest, with another gap and another ranking of the magnetic orders.", "The ground state's moments on neptunium and plutonium are the spins alone, without the orbital moments that spin–orbit coupling brings. The real moments on neptunium and plutonium, and their order, may be quite different, or they may vanish.", "r²SCAN puts the filled 5f levels of neptunium and plutonium too high and the empty ones too low, so the real gap may be much wider than r²SCAN's.", "r²SCAN+rVV10 can choose the wrong magnetic order, or give one to a crystal that really has none."], "caution": "Some of these results are doubtful; see the notes after them.", "structure": {"cell": {"a": 7.067, "b": 12.298, "c": 8.045, "beta": 107.27}, "sites": [["Rb", "4g", 0, 0.1691, 0], ["Np", "2c", 0, 0, 0.5], ["Pu", "4h", 0, 0.3344, 0.5], ["S", "4i", 0.2601, 0, 0.3105], ["S", "8j", 0.2248, 0.1634, 0.6878]], "relaxed_in": "r²SCAN+rVV10", "starting_structure": "a calculated one from the Alexandria database"}, "values": {"neel_temperature_K": null}, "ground_state": {"method": "r²SCAN+rVV10", "program": "dft", "energy_above_hull_meV_per_atom": 6, "magnetic_order": "antiferromagnetic"}, "notes_on_the_results": {"notes": ["In this calculation it is an insulator. Its spins are Np 3.16 and Pu 4.92 μB, with what they induce around them. Spin–orbit coupling is left out, and the functional describes the f moments of Np and Pu badly, so what follows may be far from the truth.", "The chief couplings in meV, each with the first atom's number of such neighbours and how their spins lie: Pu–Pu +1.9 (1 at 4.07 Å, parallel), +5.8 (2 at 4.10 Å, parallel); Np–Pu +9.8 (4 at 4.08 Å, parallel), +8.5 (2 at 4.11 Å, parallel).", "All of one atom's couplings add up to: Np +56.9, Pu +42.3 meV. In such a sum each counts as positive where it favours this order. The model fades them out between 7 and 14 Å, and each sum is of the faded ones, though the chief couplings are given whole. In the model, parallel spins lie 0.02 meV per spin below this order, with the structure held.", "This order isn't quite stable in the model, but cooling it in UppASD finds nothing that is lower by a thousandth of its energy.", "In a classical Monte Carlo (UppASD) it orders at 90 K, against 185 K in mean field. In one direction its order has next to no stiffness, since its layers or chains are hardly coupled or since couplings cancel, and a lone layer or chain of such spins never quite orders. So the Monte Carlo's figure is only an estimate: the temperature at which the order spreads across the finite sample that was simulated, or across one of its layers. Whether and where the real crystal orders would depend on its anisotropy and on quantum fluctuations, which are left out. The Curie–Weiss temperature is +162 K for these classical spins.", "Magnons, by UppASD's linear spin-wave theory without anisotropy: their band is 48 meV wide, and a softer mode lies below the long waves, so no speed is given for them.", "With the same couplings, quantum spins that all had one S would have mean-field and Curie–Weiss temperatures (S + 1)/S times as large as these classical ones. But the model's moments differ in size, and if the real spins do too, no such factor holds."]}, "run_times": {"this_property": ["r²SCAN single point (22 atoms, 30 k-points, spin-polarised, light settings): 70 s on 16 vCPUs (Intel Xeon).", "r²SCAN single point with exchange couplings (22 atoms, 50 k-points, spin-polarised): 18 min on 32 vCPUs (Intel Xeon).", "UppASD, classical Heisenberg Monte Carlo temperature scan with the model's ground state and spin waves (6 spins and 270 couplings per cell, supercells of some thousands of spins): 54 s on 16 vCPUs (AMD EPYC).", "Together these used 10 vCPU-hours."]}}